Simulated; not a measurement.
{"material": "amorphous SiO₂/largely crystalline HfO₂ with an oxide layer of Ga", "family": "dipole layers between amorphous silica and largely crystalline hafnia", "design": {"dopant": "Ga", "codopant": null, "share": 50}, "added_cations_1e14_per_cm2": {"Ga": 7.26}, "method": "Learned potentials made this structure. NEP89 quenched the two films, and PET-MAD relaxed them, and then, with every mass set to 25 u, melted the middle of the stack at 5000 K, held it at 3200 K for 4.5 ps, cooled it to 1400 K in 9 ps and then to 100 K, and relaxed it. r²SCAN at 500 eV (PAW, Γ point, dipole correction) then relaxed it for up to 12 steps, towards 0.12 eV/Å. Atoms tagged 0 stayed where the potentials put them, and those tagged 2 moved as one body. The undoped stacks' and crystalline oxides' values were calculated beforehand in the DFT code, with the same PAW files. A threshold shift is the vacuum step of a blank, which is the same stack with a layer of HfO₂, less this stack's.", "check_against_measurements": "This method missed its check: for six elements, differences between mean shifts were 0.32 V off, where 0.25 was allowed and predicting no change gives 0.44. That supports a large change's direction, and not its size. The other quantities are unchecked. No measured shift was compared for Ga.", "limits": "There is no silicon channel, gate metal or fixed charge, and the layer was put at the interface by hand. The potentials have no explicit long-range electrostatics. PET-MAD's energies favour large dipoles more than r²SCAN's do, so it probably exaggerates differences between layers. The slab's free faces can set its gap. The melt's height is fixed by an assumed volume for each oxide, which the added thickness mostly repeats.", "note": "This is one small glass. Its step scatters from glass to glass by 0.6 to 1.2 V, depending on the layer, so only the mean of many is a prediction. A state's shares are as the DFT code divides it among the atoms, and another division would give other shares.", "zero_of_the_shifts": "The blank only adds HfO₂ to HfO₂, which should shift nothing, yet its vacuum step lies 0.26 ± 0.05 V from that of the stack with no layer, for an unknown cause. So the zero of these shifts is unsure by about that much, and those from the blank were mostly more negative than the measured ones.", "threshold_shift_of_all_cells_V": {"mean": 0.137, "standard_error": 0.067, "cells": 128, "mean_from_the_stack_with_no_layer": 0.402}, "r2SCAN": {"vacuum_step_hafnia_less_silica_eV": -2.847, "slab_gap_eV": 3.411, "highest_filled_state_shares": {"O": 0.96, "Si": 0.01, "Hf": 0.02, "Ga": 0.01}, "lowest_empty_state_shares": {"O": 0.42, "Si": 0.0, "Hf": 0.53, "Ga": 0.05}, "threshold_shift_V": 1.207, "largest_force_left_eV_per_angstrom": 0.082, "dopants": {"Ga": {"effective_coordination_number": 3.69, "oxygen_bond_angstrom": 1.839, "share_of_its_oxygens_on_Si": 0.17, "share_of_its_oxygens_on_Hf": 0.79}}, "Si_O_Si_bridges": 44, "oxygens_on_one_Si": 9, "O_O_bonds": 0}, "HSE06_on_that_structure": {"vacuum_step_hafnia_less_silica_eV": -2.998, "slab_gap_eV": 4.446}, "structure_from_the_learned_potentials": {"cell_angstrom": [10.5, 10.5, 29.0], "elements": "O O Si O Si O Si O O O O Si O Si O O Si O O O O O O Si O O O O Si O O O Si Si Si O O Si O O Si O Si O O Si Si O O Si O Si Si O Si Si O O O O O O O O O O O Si O O Si Si O O Hf Hf O O O Hf Hf O O O O Hf Hf O Hf O Hf Hf O O O O O O O Hf Hf O O O O O O O O O Hf Hf O O O Hf Hf O O Hf O Hf O O O O Hf O Hf Hf O Hf Hf O O O O O Hf O Hf O O O Ga O O O Ga Ga O Ga O O O Ga O O Ga O Ga O O Ga", "tags": "00001100111011010101000000110000100001011011001110101111010001100100101011122122111212212221211121221111211112211212122221222111222112221212122111111111111111111111", "positions_angstrom": [[2.664, 7.051, 7.632], [5.564, 3.476, 8.103], [6.219, 0.589, 7.133], [2.446, 10.055, 9.043], [4.414, 4.106, 11.938], [8.372, 9.458, 11.936], [6.163, 3.412, 6.603], [1.375, 8.033, 5.599], [10.336, 0.61, 12.506], [6.794, 6.55, 10.209], [10.23, 7.428, 12.295], [8.824, 4.387, 7.421], [4.993, 5.631, 11.951], [6.189, 6.924, 18.695], [7.292, 1.156, 8.245], [0.935, 5.452, 11.023], [5.41, 6.345, 6.109], [4.143, 7.08, 9.965], [6.736, 7.254, 5.8], [0.157, 9.718, 10.363], [0.376, 8.959, 7.85], [8.032, 5.595, 8.101], [9.531, 3.603, 8.661], [0.558, 3.048, 8.683], [3.46, 4.846, 8.682], [6.916, 9.828, 6.399], [6.103, 0.487, 12.689], [6.577, 10.169, 10.359], [0.179, 8.973, 6.252], [4.008, 6.889, 5.415], [3.392, 2.081, 8.703], [5.607, 4.732, 5.785], [1.285, 3.979, 11.549], [7.649, 8.38, 6.591], [3.836, 6.4, 8.559], [9.908, 4.815, 6.28], [5.872, 1.86, 6.136], [9.587, 10.423, 11.291], [5.21, 6.528, 7.708], [1.386, 7.675, 9.996], [6.57, 2.089, 12.405], [7.77, 8.082, 8.201], [5.398, 6.872, 10.972], [9.406, 6.836, 9.914], [9.162, 8.438, 5.953], [3.307, 0.58, 8.081], [7.997, 6.797, 9.158], [8.916, 0.969, 10.262], [0.22, 3.57, 12.669], [0.934, 4.253, 6.175], [4.612, 3.457, 10.494], [4.21, 3.451, 8.967], [7.362, 0.997, 9.859], [8.075, 1.138, 16.282], [1.141, 9.106, 9.269], [6.66, 9.514, 11.921], [0.987, 2.714, 5.553], [5.42, 3.156, 12.853], [1.383, 4.032, 7.704], [1.86, 5.415, 5.541], [4.829, 0.07, 7.829], [1.163, 3.034, 10.192], [6.851, 2.23, 10.822], [2.594, 0.757, 6.626], [7.766, 3.491, 6.621], [7.923, 2.014, 13.385], [0.278, 0.039, 5.746], [2.464, 6.873, 6.012], [5.6, 8.28, 11.712], [0.528, 1.597, 7.935], [0.231, 6.886, 10.864], [1.073, 1.298, 6.405], [4.058, 5.022, 17.868], [5.509, 1.384, 17.913], [3.139, 8.931, 19.611], [2.492, 8.759, 23.164], [1.022, 8.762, 21.771], [10.454, 7.007, 15.129], [8.993, 8.77, 21.563], [2.494, 1.757, 23.164], [10.068, 0.177, 16.335], [2.343, 7.082, 16.611], [2.304, 0.266, 19.689], [1.347, 0.01, 23.585], [7.933, 3.249, 19.193], [2.494, 5.255, 23.162], [10.41, 3.508, 22.048], [10.102, 0.306, 19.913], [7.747, 5.26, 23.148], [3.792, 7.008, 23.534], [5.156, 7.009, 22.058], [3.998, 1.764, 19.303], [3.79, 0.008, 23.539], [4.969, 6.891, 19.818], [2.809, 3.996, 12.213], [9.65, 9.2, 17.609], [8.993, 1.759, 21.566], [5.735, 7.134, 17.189], [1.025, 5.258, 21.765], [5.154, 0.009, 22.061], [9.235, 5.088, 19.31], [6.394, 3.892, 16.794], [7.626, 0.124, 19.202], [2.443, 3.37, 19.776], [3.739, 8.763, 21.578], [7.679, 6.757, 14.697], [2.317, 7.093, 19.575], [2.712, 1.964, 17.758], [10.31, 3.414, 19.971], [6.269, 8.76, 21.765], [5.158, 3.508, 22.058], [1.679, 2.538, 16.06], [9.75, 7.04, 19.877], [6.271, 1.757, 21.772], [10.275, 5.305, 17.716], [10.412, 7.009, 22.047], [6.01, 9.911, 18.086], [9.044, 7.012, 23.516], [6.601, 0.007, 23.583], [7.746, 8.76, 23.15], [8.997, 5.261, 21.563], [9.004, 8.934, 19.379], [1.346, 3.509, 23.585], [9.042, 0.012, 23.527], [3.743, 1.756, 21.578], [4.862, 10.375, 19.922], [9.193, 7.804, 13.958], [7.185, 5.653, 18.935], [7.748, 1.758, 23.154], [10.408, 0.012, 22.051], [3.791, 3.505, 23.534], [7.32, 0.136, 14.603], [1.068, 1.88, 19.273], [6.271, 5.26, 21.764], [6.602, 3.513, 23.579], [1.349, 7.006, 23.579], [3.964, 9.203, 17.817], [9.041, 3.511, 23.519], [5.989, 7.59, 15.181], [3.743, 5.255, 21.578], [3.194, 5.294, 19.568], [1.025, 1.76, 21.769], [6.603, 7.011, 23.578], [5.066, 3.493, 19.865], [8.513, 1.615, 19.734], [6.786, 8.921, 13.666], [2.913, 1.854, 14.747], [0.15, 1.812, 17.556], [4.072, 0.551, 14.83], [3.569, 5.648, 16.218], [6.519, 9.471, 16.201], [6.317, 3.99, 18.575], [7.067, 8.269, 19.023], [9.178, 9.718, 14.748], [1.958, 4.554, 15.976], [2.755, 8.847, 16.291], [3.998, 9.265, 14.968], [1.471, 10.118, 16.23], [9.908, 2.133, 13.345], [4.584, 6.25, 14.895], [0.757, 6.041, 16.374], [5.688, 1.33, 15.086], [0.033, 1.914, 15.054], [6.55, 2.176, 16.486]]}, "structure_after_r2SCAN": {"cell_angstrom": [10.5, 10.5, 29.0], "elements": "O O Si O Si O Si O O O O Si O Si O O Si O O O O O O Si O O O O Si O O O Si Si Si O O Si O O Si O Si O O Si Si O O Si O Si Si O Si Si O O O O O O O O O O O Si O O Si Si O O Hf Hf O O O Hf Hf O O O O Hf Hf O Hf O Hf Hf O O O O O O O Hf Hf O O O O O O O O O Hf Hf O O O Hf Hf O O Hf O Hf O O O O Hf O Hf Hf O Hf Hf O O O O O Hf O Hf O O O Ga O O O Ga Ga O Ga O O O Ga O O Ga O Ga O O Ga", "tags": "00001100111011010101000000110000100001011011001110101111010001100100101011122122111212212221211121221111211112211212122221222111222112221212122111111111111111111111", "positions_angstrom": [[2.664, 7.051, 7.632], [5.564, 3.476, 8.103], [6.219, 0.589, 7.133], [2.446, 10.055, 9.043], [4.425, 4.193, 11.908], [8.431, 9.573, 11.995], [6.163, 3.412, 6.603], [1.375, 8.033, 5.599], [10.396, 0.733, 12.501], [6.801, 6.58, 10.212], [10.23, 7.481, 12.302], [8.824, 4.387, 7.421], [4.989, 5.718, 11.938], [6.316, 7.353, 18.754], [7.292, 1.156, 8.245], [0.964, 5.51, 10.974], [5.41, 6.345, 6.109], [4.164, 7.14, 9.947], [6.736, 7.254, 5.8], [0.16, 9.79, 10.358], [0.376, 8.959, 7.85], [8.032, 5.595, 8.101], [9.531, 3.603, 8.661], [0.558, 3.048, 8.683], [3.46, 4.846, 8.682], [6.916, 9.828, 6.399], [6.157, 0.648, 12.716], [6.615, 10.258, 10.416], [0.179, 8.973, 6.252], [4.008, 6.889, 5.415], [3.392, 2.081, 8.703], [5.607, 4.732, 5.785], [1.31, 4.046, 11.508], [7.649, 8.38, 6.591], [3.836, 6.4, 8.559], [9.908, 4.815, 6.28], [5.872, 1.86, 6.136], [9.634, 10.532, 11.294], [5.21, 6.528, 7.708], [1.377, 7.735, 10.022], [6.618, 2.234, 12.374], [7.77, 8.082, 8.201], [5.419, 6.956, 10.964], [9.401, 6.864, 9.925], [9.162, 8.438, 5.953], [3.307, 0.58, 8.081], [8.002, 6.8, 9.153], [8.938, 1.062, 10.274], [0.232, 3.7, 12.635], [0.934, 4.253, 6.175], [4.616, 3.48, 10.496], [4.21, 3.451, 8.967], [7.387, 1.073, 9.856], [8.135, 1.472, 16.305], [1.129, 9.14, 9.265], [6.699, 9.631, 11.973], [0.987, 2.714, 5.553], [5.462, 3.283, 12.83], [1.383, 4.032, 7.704], [1.86, 5.415, 5.541], [4.829, 0.07, 7.829], [1.175, 3.057, 10.19], [6.883, 2.334, 10.79], [2.594, 0.757, 6.626], [7.766, 3.491, 6.621], [7.978, 2.193, 13.352], [0.278, 0.039, 5.746], [2.464, 6.873, 6.012], [5.7, 8.335, 11.757], [0.528, 1.597, 7.935], [0.226, 6.929, 10.866], [1.073, 1.298, 6.405], [4.107, 5.428, 17.902], [5.593, 1.841, 17.927], [3.244, 9.431, 19.668], [2.628, 9.247, 23.218], [1.158, 9.25, 21.824], [10.544, 7.465, 15.133], [9.128, 9.258, 21.617], [2.63, 2.245, 23.217], [10.138, 0.532, 16.33], [2.421, 7.49, 16.66], [2.418, 0.768, 19.756], [1.482, 0.498, 23.638], [8.083, 3.69, 19.257], [2.629, 5.743, 23.215], [10.546, 3.996, 22.102], [10.214, 0.778, 19.968], [7.883, 5.749, 23.202], [3.927, 7.496, 23.588], [5.292, 7.498, 22.112], [4.099, 2.26, 19.332], [3.926, 0.496, 23.593], [5.11, 7.327, 19.884], [2.824, 4.07, 12.188], [9.756, 9.607, 17.679], [9.129, 2.248, 21.62], [5.837, 7.457, 17.255], [1.161, 5.746, 21.819], [5.29, 0.497, 22.115], [9.359, 5.563, 19.36], [6.538, 4.3, 16.831], [7.722, 0.577, 19.271], [2.587, 3.836, 19.834], [3.875, 9.251, 21.632], [7.787, 7.04, 14.783], [2.451, 7.581, 19.653], [2.774, 2.448, 17.801], [10.46, 3.919, 20.02], [6.404, 9.248, 21.819], [5.293, 3.996, 22.112], [1.712, 2.938, 16.075], [9.876, 7.512, 19.947], [6.406, 2.246, 21.825], [10.351, 5.783, 17.752], [10.548, 7.498, 22.101], [6.111, 10.379, 18.119], [9.179, 7.501, 23.57], [6.736, 0.495, 23.637], [7.881, 9.249, 23.204], [9.132, 5.749, 21.617], [9.1, 9.387, 19.434], [1.482, 3.998, 23.639], [9.178, 0.5, 23.58], [3.878, 2.244, 21.631], [4.971, 10.853, 19.966], [9.222, 8.097, 13.918], [7.312, 6.084, 19.013], [7.884, 2.246, 23.208], [10.544, 0.5, 22.105], [3.926, 3.993, 23.588], [7.351, 0.395, 14.644], [1.173, 2.359, 19.282], [6.406, 5.749, 21.818], [6.737, 4.001, 23.633], [1.485, 7.495, 23.633], [4.076, 9.637, 17.873], [9.177, 3.999, 23.573], [6.095, 7.869, 15.26], [3.878, 5.743, 21.632], [3.32, 5.775, 19.614], [1.16, 2.248, 21.823], [6.738, 7.499, 23.632], [5.217, 3.958, 19.912], [8.636, 2.054, 19.785], [6.836, 9.146, 13.716], [3.021, 2.283, 14.841], [0.224, 2.207, 17.579], [4.143, 0.948, 14.869], [3.602, 6.029, 16.251], [6.578, 9.791, 16.262], [6.477, 4.405, 18.609], [7.171, 8.715, 19.047], [9.217, 10.029, 14.789], [1.973, 4.955, 15.993], [2.848, 9.249, 16.334], [4.074, 9.669, 15.017], [1.561, 10.522, 16.282], [9.946, 2.269, 13.318], [4.646, 6.603, 14.939], [0.818, 6.485, 16.38], [5.782, 1.689, 15.11], [0.115, 2.198, 15.037], [6.659, 2.59, 16.463]]}, "run_times": ["melt and quench of 2 cells with the learned potential PET-MAD, 64 runs (164 atoms): 2,658 to 6,344 s each on 4 vCPUs (AMD EPYC, Intel Xeon).", "r²SCAN relaxation, 128 runs (164 atoms): 89 to 1,094 s each on 16 vCPUs (AMD EPYC, Intel Xeon).", "HSE06 single point, 4 runs (164 atoms): 358 to 728 s each on 16 vCPUs (AMD EPYC, Intel Xeon)."]}